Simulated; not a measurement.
{"formula": "Ca2HgPb", "space_group": "Fm-3m", "property": "effective masses", "method": {"name": "r²SCAN without spin–orbit coupling or phonons, as the bare bands' conductivity masses, averaged over each edge's carriers at 300 K", "program": "Our DFT code and BoltzTraP2 26.3.1"}, "notes": ["The distance to the next band is the least at one k-point, among the states within 0.1 eV of the edge.", "Spin–orbit coupling on its heavy atoms can change the masses markedly.", "The remaining notes are on the crystal's structure and ground state.", "Without spin–orbit coupling, the gap in r²SCAN of a compound of Pb, Bi or Po can be far wider than the real one, as it is in PbTe and Bi₂Te₃.", "With spin–orbit coupling a gap in r²SCAN is usually too narrow, so it needn't be nearer the real one than the gap without."], "caution": "Some of these results are doubtful; see the notes after them.", "structure": {"cell": {"a": 7.698}, "sites": [["Ca", "8c", 0.25, 0.25, 0.25], ["Hg", "4a", 0, 0, 0], ["Pb", "4b", 0.5, 0.5, 0.5]], "relaxed_in": "r²SCAN", "starting_structure": "a calculated one from the Materials Project"}, "values": {"electron_mass_mₑ": 0.2, "electron_density_of_states_mass_mₑ": 1.6, "effective_density_of_conduction_states_at_300_K_per_cm3": 5e+19, "conduction_bottom_at": "L", "distance_to_the_next_conduction_band_eV": 0.0, "hole_mass_mₑ": 0.091, "hole_density_of_states_mass_mₑ": 0.65, "effective_density_of_valence_states_at_300_K_per_cm3": 1.3e+19, "valence_top_at": "L", "distance_to_the_next_valence_band_eV": 0.75}, "ground_state": {"method": "r²SCAN", "program": "our DFT code", "energy_above_hull_meV_per_atom": 0, "magnetic_order": "none"}, "repeats": [{"of": "a calculation of effective masses", "report": ["Carrier masses, on the structure that our DFT code relaxed, by BoltzTraP2 on VASP's bands in r²SCAN without spin–orbit coupling, whose gap is 0.13 eV. They are averaged over the carriers in all of a band edge's valleys at 300 K, with one relaxation time.", "Electrons, whose edge lies at L: 0.20 mₑ in all directions. Their density-of-states mass, with all bands and valleys, is 1.48 mₑ. At the edge's own wavevector, the next band lies 0.07 eV higher. Among the states within 0.1 eV of the edge, that vertical distance falls to zero.", "Holes, whose edge lies at L: 0.091 mₑ in all directions. Their density-of-states mass, with all bands and valleys, is 0.63 mₑ. At the edge's own wavevector, the next band lies 0.85 eV lower. Among the states within 0.1 eV of the edge, that vertical distance falls to about 0.75 eV.", "Each run chooses its own uniform k-mesh, which here has 512 points, so part of any difference from another run may be the mesh's."], "run_times": {"this_calculation": ["BoltzTraP2, band interpolation and Boltzmann transport (4 atoms, 4 bands, 629 irreducible k-points): 24 s on 4 vCPUs (AMD EPYC)."]}}], "notes_on_the_results": {"notes": ["HSE06 leaves no gap, so the real crystal may be a semimetal without these band edges."], "on_the_method": {"known_error": "These bands' gap is far from HSE06's, which our tests don't cover, and a light band's mass can then be off by a factor of two or more."}}, "run_times": {"this_property": ["Our DFT code, r²SCAN single point with band energies, 6 runs (4 atoms, 6×6×6 k-mesh): from 5 s (bands at 29 k-points) to 9 s (bands at 320 k-points) on 4 vCPUs (AMD EPYC), summing to 42 s.", "BoltzTraP2, band interpolation and Boltzmann transport (4 atoms, 4 bands, 629 irreducible k-points): 20 s on 4 vCPUs (Intel Xeon).", "Together these used 4.1 vCPU-minutes."]}}